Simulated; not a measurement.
{"formula": "TeSe2", "space_group": "P2_1/c", "property": "relaxed structure and formation energy", "method": {"name": "r²SCAN+rVV10", "program": "dft", "known_error": "On crystals of molecules or chains in our tests, it missed measured formation enthalpies by 0.07 eV per atom and volumes by 3% on average. Its competing phases and elements may have used any of our builds. Put on one zero, their energies agreed within 0.13 meV per atom in nine of ten, but about one magnetic run in fifty ended in another state."}, "notes": ["The values with spin–orbit coupling rest on a further run, with no atom moved. All the others leave it out.", "The hull is built from a list of measured and predicted phases of these elements, in the same method. Most of those were relaxed by a learned potential and then loosely by DFT, which in a few left the potential's cell as it was.", "A label such as Se1 counts that element's sites, in the structure's order.", "The formation energy is relative to trigonal Te and trigonal Se.", "Without spin–orbit coupling, a narrow gap in r²SCAN+rVV10 of a compound of Sb, Te, Hg or Tl can be too wide as well as too narrow."], "values": {"formation_energy_eV_per_atom": 0.04, "energy_above_hull_meV_per_atom": 53, "cohesive_energy_eV_per_atom": 2.6, "band_gap_eV": 0.89, "gap_is_direct": false, "least_direct_gap_eV": 1.0, "density_g_per_cm3": 5.27, "volume_Å3_per_atom": 29.99, "magnetic_order": "none", "formation_energy_with_spin_orbit_eV_per_atom": 0.037, "band_gap_with_spin_orbit_eV": 0.86, "least_direct_gap_with_spin_orbit_eV": 0.97, "dimensions_of_bonding": 1, "is_polar": false, "nearest_neighbours_Å": {"Se–Se": 2.38, "Te–Se": 2.6}, "neighbours": {"Te": "2 Se at 2.60 and 2.64 Å (96° apart)", "Se1": "1 Se at 2.38 Å and 1 Te at 2.64 Å (Se–Se–Te 99°)", "Se2": "1 Se at 2.38 Å and 1 Te at 2.60 Å (Se–Se–Te 96°)"}, "lowest_mixture_of_other_formulas": [{"formula": "TeSe", "space_group": "P1", "share_of_atoms": 0.667, "formation_energy_eV_per_atom": -0.015, "structure_is_from": "the Materials Project"}, {"formula": "Se", "share_of_atoms": 0.333}], "energy_above_that_mixture_meV_per_atom": 49}, "structure": {"cell": {"a": 8.548, "b": 6.467, "c": 6.736, "beta": 104.9}, "sites": [["Te", "4e", 0.2478, 0.0043, 0.0337], ["Se", "4e", 0.1313, 0.5395, 0.8578], ["Se", "4e", 0.3453, 0.1164, 0.6096]], "relaxed_in": "r²SCAN+rVV10", "before_relaxation": {"source": "a calculated one from the Open Quantum Materials Database", "space_group": "P2_1/c", "cell": {"a": 8.685, "b": 6.483, "c": 6.661, "beta": 106.03}, "sites": [["Te", "4e", 0.2445, 0.0036, 0.021], ["Se", "4e", 0.1331, 0.5482, 0.8585], ["Se", "4e", 0.3484, 0.1119, 0.6201]]}}, "notes_on_the_results": {"notes": ["DFT reaches this structure both by itself and after a learned potential has taken the relaxation's first steps. No distortion of lower symmetry was looked for, except any that an order of spins or orbitals brings, so the crystal may be unstable against one.", "The strongest bonds, judged by their lengths, form chains, and the shortest contact between those is Te–Se at 3.29 Å.", "The crystal lies 53 meV per atom above another structure of this formula, one from the Materials Project in space group C2. That structure has a formation energy of −0.014 eV per atom and 28.5 Å³ per atom, and is listed with 3 atoms in its primitive cell. On its own mesh of k-points, that structure's gap is 1.0 eV in r²SCAN+rVV10.", "No moments survive from a start with parallel spins.", "The band gap is indirect, from a point near k = (0.39, 0, 0.17) to Γ. The least direct gap lies at the zone-boundary point k = (0.5, 0, 0). Here k is in the reciprocal axes of the conventional cell."]}, "run_times": {"relaxation_and_ground_state": ["The learned potential PET-MAD, first guess at the structure, which DFT may not use (12 atoms): 11 s on 4 vCPUs (AMD EPYC).", "r²SCAN+rVV10 single point, 3 runs (12 atoms): from 20 s (36 k-points) to 26 s (24 k-points, spin-polarised) on 4 vCPUs (Intel Xeon), summing to 68 s.", "r²SCAN+rVV10 relaxation, 5 runs (12 atoms): from 15 s (24 k-points, 6 steps) to 33 s (24 k-points, 13 steps) on 16 vCPUs, summing to 1.8 min.", "r²SCAN+rVV10 single point with band energies, 3 runs (12 atoms, 72 k-points): from 9 s (bands at 25 k-points) to 18 s (bands at 45 k-points) on 16 vCPUs, summing to 40 s.", "r²SCAN+rVV10+SOC single point with band energies (12 atoms, 36 k-points, bands at 13 k-points): 32 s on 16 vCPUs (Intel Xeon).", "Together these used 54 vCPU-minutes."]}}